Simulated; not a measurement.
{"formula": "Co3Al2Si3O12", "space_group": "Ia-3d", "property": "the elastic constants, and the bulk, shear and Young's moduli", "method": {"name": "small strains, starting from the crystal as relaxed in rev-vdW-DF2", "program": "VASP 6.6.1", "run_in": "rev-vdW-DF2", "as_run": ["VASP strained the relaxed crystal, in rev-vdW-DF2."], "in_general": "The cell is strained slightly along each independent direction, its atoms are relaxed, and the elastic constants are read from the stresses, in the ground state's own method and magnetic order. The moduli are Hill's means for a dense polycrystal at 0 K. They say how a perfect crystal gives at first, and nothing of when it yields or breaks. Our DFT code, VASP or ABINIT gives the forces and stresses, and our own scripts fit the constants to them. Outside our DFT code they also relax the atoms, and they correct VASP's stress for its cutoff."}, "notes": ["VASP strained the relaxed crystal, in rev-vdW-DF2."], "structure": {"cell": {"a": 11.487}, "sites": [["Co", "24c", 0.125, 0, 0.25], ["Al", "16a", 0, 0, 0], ["Si", "24d", 0.375, 0, 0.25], ["O", "96h", 0.0336, 0.0527, 0.6527]], "relaxed_in": "rev-vdW-DF2", "starting_structure": "a measured one from the Crystallography Open Database"}, "values": {"bulk_modulus_in_GPa": 174, "shear_modulus_in_GPa": 87, "Young's_modulus_in_GPa": 224}, "notes_on_the_results": {"notes": ["Elastic constants in GPa (atoms relaxed under strains of about 1%): C₁₁ = 295, C₁₂ = 114, C₄₄ = 84.7.", "A polycrystal, by Hill's mean: bulk modulus 174 GPa, shear modulus 87.0 GPa, Young's modulus 224 GPa, Poisson's ratio 0.29."]}, "run_times": {"this_calculation": ["The learned potential PET-OMat, finite-difference Hessian to precondition DFT's relaxation, 3 runs (80 atoms): 13 to 29 s each on 4 vCPUs (AMD EPYC), summing to 66 s.", "VASP, rev-vdW-DF2 relaxation in a fixed cell for the elastic constants, 3 runs (80 atoms, 5×5×5 k-mesh, spin-polarised): from 51 min (2 steps) to 6.3 h (6 steps) on 32 vCPUs (AMD EPYC), summing to 11 h.", "Together these used 366 vCPU-hours."]}}